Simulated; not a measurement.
{"series": "A molecule breaks one of a surface atom's bonds (the etchant: HF; the surface: Ge(100)-(2×1), with one OH and one H on each dimer, and every OH on the same side of the row; the site: 2; the bond: to OH; the atom's end groups: (OH); the atom's bonds to the solid: 3)", "what_changes": "the proton's relay", "about": "These values are gathered from the members' own records, and the series may have further members that aren't given here. A pair of members is compared in the methods that have both. The methods disagree on it if two put it in opposite orders, each by more than any stated margin, and it's otherwise too close to tell if one is within that margin. Signs are counted likewise. A percentage is null where the mean size is within the margin. Agreement between methods doesn't show that they're right.", "quantities": [{"quantity": "the barrier from the lowest earlier minimum on the surface to the saddle, in eV", "methods_and_checks": ["Plane-wave PAW DFT on slabs in VASP 6.6.1, with no zero-point terms. A learned potential proposed the structures, r²SCAN+rVV10 converged them, and any other method is a single point on those. Where 17 saddles from the same search were set against experiments, mostly for small molecules on silicon and metals, r²SCAN+rVV10's energy from the gas was off by 0.38 eV on average (70% of their mean size), and too low in 16. Against seven measured activation energies of eliminations from silanes, halodisilanes and germanes in the gas, r²SCAN+rVV10 with zero-point terms was off by 0.18 eV on average (8%), and missed our mark on the changes between like reactions (0.28 eV off, or about 100% of their mean size). On those molecules ωB97M-V (7%) and CCSD(T) (5%) met our marks. The highest step of one atom's removal didn't predict the measured activation energies of eight whole etches of Si and SiO₂, and missed our mark. Three of those, all by halogens or their atoms, had a stage for which no path to a stable product was found, and the other five were off by 0.8 eV on average (about 80%). These checks, and any counts of repeated searches, are from calculations in our DFT code, another code. The quickest 26 of 28 steps that were searched afresh in both codes had the same sort of outcome, though in one a search found only a part of the path. Their r²SCAN+rVV10 barriers and other energies differed by a mean 0.018 eV (under 2%), and by at most 0.05 eV but for two reaction energies (0.13 and 0.28 eV), whose searches probably found different products. The other 2 weren't compared. RPBE has no dispersion term, so can put a state that dispersion binds, as it does a large adsorbed molecule, far too high. The methods' agreement is therefore also counted without it. A value “on a cluster” is a hybrid's on the slab, corrected to the named method on a cluster that is cut from it, and so isn't independent of that hybrid's."], "members": [{"member": "HF", "note": "It counts from an adsorbed form off the path, and 0.31 eV of it in r²SCAN+rVV10 is only the rise from there to the path's start.", "r²SCAN+rVV10": 0.62, "CCSD(T) on a cluster": 0.8, "HSE06-D3(BJ)": 0.71, "rev-vdW-DF2": 0.62, "RPBE": 0.58, "ωB97M-V on a cluster": 0.66}, {"member": "none", "r²SCAN+rVV10": 0.54, "CCSD(T) on a cluster": 0.76, "HSE06-D3(BJ)": 0.66, "rev-vdW-DF2": 0.49, "RPBE": 0.68, "ωB97M-V on a cluster": 0.61}], "agreement": {"margin": 0.03, "all methods but CCSD(T) on a cluster and RPBE and ωB97M-V on a cluster": {"on_each_member's_sign": {"agree": 2, "disagree": 0}, "on_each_pair's_order": {"agree": 1, "disagree": 0}}, "all methods": {"on_each_member's_sign": {"agree": 2, "disagree": 0}, "on_each_pair's_order": {"agree": 0, "disagree": 1}}, "HSE06-D3(BJ) against r²SCAN+rVV10": {"on_each_member's_sign": {"agree": 2, "disagree": 0}, "on_each_pair's_order": {"agree": 1, "disagree": 0}, "mean_difference": 0.105, "mean_absolute_difference_as_percent_of_the_mean_size": 18.1, "mean_absolute_difference_in_changes_between_members_as_percent_of_their_mean_size": 37.5}, "rev-vdW-DF2 against r²SCAN+rVV10": {"on_each_member's_sign": {"agree": 2, "disagree": 0}, "on_each_pair's_order": {"agree": 1, "disagree": 0}, "mean_difference": -0.025, "mean_absolute_difference_as_percent_of_the_mean_size": 4.3, "mean_absolute_difference_in_changes_between_members_as_percent_of_their_mean_size": 62.5}, "CCSD(T) on a cluster against r²SCAN+rVV10": {"on_each_member's_sign": {"agree": 2, "disagree": 0}, "on_each_pair's_order": {"agree": 1, "disagree": 0}, "mean_difference": 0.2, "mean_absolute_difference_as_percent_of_the_mean_size": 34.5, "mean_absolute_difference_in_changes_between_members_as_percent_of_their_mean_size": 50.0}, "RPBE against r²SCAN+rVV10": {"on_each_member's_sign": {"agree": 2, "disagree": 0}, "on_each_pair's_order": {"agree": 0, "disagree": 1}, "mean_difference": 0.05, "mean_absolute_difference_as_percent_of_the_mean_size": 15.5, "mean_absolute_difference_in_changes_between_members_as_percent_of_their_mean_size": 225.0}, "ωB97M-V on a cluster against r²SCAN+rVV10": {"on_each_member's_sign": {"agree": 2, "disagree": 0}, "on_each_pair's_order": {"agree": 1, "disagree": 0}, "mean_difference": 0.055, "mean_absolute_difference_as_percent_of_the_mean_size": 9.5, "mean_absolute_difference_in_changes_between_members_as_percent_of_their_mean_size": 37.5}}}, {"quantity": "the largest rise on the whole way from the reactants to the products, any desorption included, in eV", "methods_and_checks": ["Plane-wave PAW DFT on slabs in VASP 6.6.1, with no zero-point terms. A learned potential proposed the structures, r²SCAN+rVV10 converged them, and any other method is a single point on those. Where 17 saddles from the same search were set against experiments, mostly for small molecules on silicon and metals, r²SCAN+rVV10's energy from the gas was off by 0.38 eV on average (70% of their mean size), and too low in 16. Against seven measured activation energies of eliminations from silanes, halodisilanes and germanes in the gas, r²SCAN+rVV10 with zero-point terms was off by 0.18 eV on average (8%), and missed our mark on the changes between like reactions (0.28 eV off, or about 100% of their mean size). On those molecules ωB97M-V (7%) and CCSD(T) (5%) met our marks. The highest step of one atom's removal didn't predict the measured activation energies of eight whole etches of Si and SiO₂, and missed our mark. Three of those, all by halogens or their atoms, had a stage for which no path to a stable product was found, and the other five were off by 0.8 eV on average (about 80%). These checks, and any counts of repeated searches, are from calculations in our DFT code, another code. The quickest 26 of 28 steps that were searched afresh in both codes had the same sort of outcome, though in one a search found only a part of the path. Their r²SCAN+rVV10 barriers and other energies differed by a mean 0.018 eV (under 2%), and by at most 0.05 eV but for two reaction energies (0.13 and 0.28 eV), whose searches probably found different products. The other 2 weren't compared. RPBE has no dispersion term, so can put a state that dispersion binds, as it does a large adsorbed molecule, far too high. The methods' agreement is therefore also counted without it. A value “on a cluster” is a hybrid's on the slab, corrected to the named method on a cluster that is cut from it, and so isn't independent of that hybrid's."], "members": [{"member": "HF", "note": "It includes the relay's own desorption.", "r²SCAN+rVV10": 1.43, "CCSD(T) on a cluster": 1.25, "HSE06-D3(BJ)": 1.32, "rev-vdW-DF2": 1.35, "RPBE": 0.59, "ωB97M-V on a cluster": 1.27}, {"member": "none", "r²SCAN+rVV10": 0.6, "CCSD(T) on a cluster": 0.76, "HSE06-D3(BJ)": 0.66, "rev-vdW-DF2": 0.52, "RPBE": 0.68, "ωB97M-V on a cluster": 0.61}], "agreement": {"margin": 0.03, "all methods but CCSD(T) on a cluster and RPBE and ωB97M-V on a cluster": {"on_each_member's_sign": {"agree": 2, "disagree": 0}, "on_each_pair's_order": {"agree": 1, "disagree": 0}}, "all methods": {"on_each_member's_sign": {"agree": 2, "disagree": 0}, "on_each_pair's_order": {"agree": 0, "disagree": 1}}, "HSE06-D3(BJ) against r²SCAN+rVV10": {"on_each_member's_sign": {"agree": 2, "disagree": 0}, "on_each_pair's_order": {"agree": 1, "disagree": 0}, "mean_difference": -0.025, "mean_absolute_difference_as_percent_of_the_mean_size": 8.4, "mean_absolute_difference_in_changes_between_members_as_percent_of_their_mean_size": 20.5}, "rev-vdW-DF2 against r²SCAN+rVV10": {"on_each_member's_sign": {"agree": 2, "disagree": 0}, "on_each_pair's_order": {"agree": 1, "disagree": 0}, "mean_difference": -0.08, "mean_absolute_difference_as_percent_of_the_mean_size": 7.9, "mean_absolute_difference_in_changes_between_members_as_percent_of_their_mean_size": 0.0}, "CCSD(T) on a cluster against r²SCAN+rVV10": {"on_each_member's_sign": {"agree": 2, "disagree": 0}, "on_each_pair's_order": {"agree": 1, "disagree": 0}, "mean_difference": -0.01, "mean_absolute_difference_as_percent_of_the_mean_size": 16.7, "mean_absolute_difference_in_changes_between_members_as_percent_of_their_mean_size": 41.0}, "RPBE against r²SCAN+rVV10": {"on_each_member's_sign": {"agree": 2, "disagree": 0}, "on_each_pair's_order": {"agree": 0, "disagree": 1}, "mean_difference": -0.38, "mean_absolute_difference_as_percent_of_the_mean_size": 45.3, "mean_absolute_difference_in_changes_between_members_as_percent_of_their_mean_size": 110.8}, "ωB97M-V on a cluster against r²SCAN+rVV10": {"on_each_member's_sign": {"agree": 2, "disagree": 0}, "on_each_pair's_order": {"agree": 1, "disagree": 0}, "mean_difference": -0.075, "mean_absolute_difference_as_percent_of_the_mean_size": 8.4, "mean_absolute_difference_in_changes_between_members_as_percent_of_their_mean_size": 20.5}}}, {"quantity": "the saddle's energy from the gas, in eV", "methods_and_checks": ["Plane-wave PAW DFT on slabs in VASP 6.6.1, with no zero-point terms. A learned potential proposed the structures, r²SCAN+rVV10 converged them, and any other method is a single point on those. Where 17 saddles from the same search were set against experiments, mostly for small molecules on silicon and metals, r²SCAN+rVV10's energy from the gas was off by 0.38 eV on average (70% of their mean size), and too low in 16. Against seven measured activation energies of eliminations from silanes, halodisilanes and germanes in the gas, r²SCAN+rVV10 with zero-point terms was off by 0.18 eV on average (8%), and missed our mark on the changes between like reactions (0.28 eV off, or about 100% of their mean size). On those molecules ωB97M-V (7%) and CCSD(T) (5%) met our marks. The highest step of one atom's removal didn't predict the measured activation energies of eight whole etches of Si and SiO₂, and missed our mark. Three of those, all by halogens or their atoms, had a stage for which no path to a stable product was found, and the other five were off by 0.8 eV on average (about 80%). These checks, and any counts of repeated searches, are from calculations in our DFT code, another code. The quickest 26 of 28 steps that were searched afresh in both codes had the same sort of outcome, though in one a search found only a part of the path. Their r²SCAN+rVV10 barriers and other energies differed by a mean 0.018 eV (under 2%), and by at most 0.05 eV but for two reaction energies (0.13 and 0.28 eV), whose searches probably found different products. The other 2 weren't compared. RPBE has no dispersion term, so can put a state that dispersion binds, as it does a large adsorbed molecule, far too high. The methods' agreement is therefore also counted without it. A value “on a cluster” is a hybrid's on the slab, corrected to the named method on a cluster that is cut from it, and so isn't independent of that hybrid's."], "members": [{"member": "HF", "r²SCAN+rVV10": -1.08, "CCSD(T) on a cluster": -0.65, "HSE06-D3(BJ)": -0.83, "rev-vdW-DF2": -1.01, "RPBE": -0.36, "ωB97M-V on a cluster": -0.87}, {"member": "none", "r²SCAN+rVV10": -0.28, "CCSD(T) on a cluster": 0.09, "HSE06-D3(BJ)": -0.08, "rev-vdW-DF2": -0.31, "RPBE": 0.17, "ωB97M-V on a cluster": -0.1}], "agreement": {"margin": 0.03, "all methods but CCSD(T) on a cluster and RPBE and ωB97M-V on a cluster": {"on_each_member's_sign": {"agree": 2, "disagree": 0}, "on_each_pair's_order": {"agree": 1, "disagree": 0}}, "all methods": {"on_each_member's_sign": {"agree": 1, "disagree": 1}, "on_each_pair's_order": {"agree": 1, "disagree": 0}}, "HSE06-D3(BJ) against r²SCAN+rVV10": {"on_each_member's_sign": {"agree": 2, "disagree": 0}, "on_each_pair's_order": {"agree": 1, "disagree": 0}, "mean_difference": 0.225, "mean_absolute_difference_as_percent_of_the_mean_size": 33.1, "mean_absolute_difference_in_changes_between_members_as_percent_of_their_mean_size": 6.3}, "rev-vdW-DF2 against r²SCAN+rVV10": {"on_each_member's_sign": {"agree": 2, "disagree": 0}, "on_each_pair's_order": {"agree": 1, "disagree": 0}, "mean_difference": 0.02, "mean_absolute_difference_as_percent_of_the_mean_size": 7.4, "mean_absolute_difference_in_changes_between_members_as_percent_of_their_mean_size": 12.5}, "CCSD(T) on a cluster against r²SCAN+rVV10": {"on_each_member's_sign": {"agree": 1, "disagree": 1}, "on_each_pair's_order": {"agree": 1, "disagree": 0}, "mean_difference": 0.4, "mean_absolute_difference_as_percent_of_the_mean_size": 58.8, "mean_absolute_difference_in_changes_between_members_as_percent_of_their_mean_size": 7.5}, "RPBE against r²SCAN+rVV10": {"on_each_member's_sign": {"agree": 1, "disagree": 1}, "on_each_pair's_order": {"agree": 1, "disagree": 0}, "mean_difference": 0.585, "mean_absolute_difference_as_percent_of_the_mean_size": 86.0, "mean_absolute_difference_in_changes_between_members_as_percent_of_their_mean_size": 33.8}, "ωB97M-V on a cluster against r²SCAN+rVV10": {"on_each_member's_sign": {"agree": 2, "disagree": 0}, "on_each_pair's_order": {"agree": 1, "disagree": 0}, "mean_difference": 0.195, "mean_absolute_difference_as_percent_of_the_mean_size": 28.7, "mean_absolute_difference_in_changes_between_members_as_percent_of_their_mean_size": 3.8}}}, {"quantity": "the adsorption energy, in eV", "methods_and_checks": ["Plane-wave PAW DFT on slabs in VASP 6.6.1, with no zero-point terms. A learned potential proposed the structures, r²SCAN+rVV10 converged them, and any other method is a single point on those. Where 17 saddles from the same search were set against experiments, mostly for small molecules on silicon and metals, r²SCAN+rVV10's energy from the gas was off by 0.38 eV on average (70% of their mean size), and too low in 16. Against seven measured activation energies of eliminations from silanes, halodisilanes and germanes in the gas, r²SCAN+rVV10 with zero-point terms was off by 0.18 eV on average (8%), and missed our mark on the changes between like reactions (0.28 eV off, or about 100% of their mean size). On those molecules ωB97M-V (7%) and CCSD(T) (5%) met our marks. The highest step of one atom's removal didn't predict the measured activation energies of eight whole etches of Si and SiO₂, and missed our mark. Three of those, all by halogens or their atoms, had a stage for which no path to a stable product was found, and the other five were off by 0.8 eV on average (about 80%). These checks, and any counts of repeated searches, are from calculations in our DFT code, another code. The quickest 26 of 28 steps that were searched afresh in both codes had the same sort of outcome, though in one a search found only a part of the path. Their r²SCAN+rVV10 barriers and other energies differed by a mean 0.018 eV (under 2%), and by at most 0.05 eV but for two reaction energies (0.13 and 0.28 eV), whose searches probably found different products. The other 2 weren't compared. RPBE has no dispersion term, so can put a state that dispersion binds, as it does a large adsorbed molecule, far too high. The methods' agreement is therefore also counted without it. A value “on a cluster” is a hybrid's on the slab, corrected to the named method on a cluster that is cut from it, and so isn't independent of that hybrid's."], "members": [{"member": "HF", "r²SCAN+rVV10": -1.7, "CCSD(T) on a cluster": -1.45, "HSE06-D3(BJ)": -1.54, "rev-vdW-DF2": -1.63, "RPBE": -0.94, "ωB97M-V on a cluster": -1.53}, {"member": "none", "r²SCAN+rVV10": -0.82, "CCSD(T) on a cluster": -0.67, "HSE06-D3(BJ)": -0.74, "rev-vdW-DF2": -0.8, "RPBE": -0.51, "ωB97M-V on a cluster": -0.72}], "agreement": {"margin": 0.03, "all methods but CCSD(T) on a cluster and RPBE and ωB97M-V on a cluster": {"on_each_member's_sign": {"agree": 2, "disagree": 0}, "on_each_pair's_order": {"agree": 1, "disagree": 0}}, "all methods": {"on_each_member's_sign": {"agree": 2, "disagree": 0}, "on_each_pair's_order": {"agree": 1, "disagree": 0}}, "HSE06-D3(BJ) against r²SCAN+rVV10": {"on_each_member's_sign": {"agree": 2, "disagree": 0}, "on_each_pair's_order": {"agree": 1, "disagree": 0}, "mean_difference": 0.12, "mean_absolute_difference_as_percent_of_the_mean_size": 9.5, "mean_absolute_difference_in_changes_between_members_as_percent_of_their_mean_size": 9.1}, "rev-vdW-DF2 against r²SCAN+rVV10": {"on_each_member's_sign": {"agree": 2, "disagree": 0}, "on_each_pair's_order": {"agree": 1, "disagree": 0}, "mean_difference": 0.045, "mean_absolute_difference_as_percent_of_the_mean_size": 3.6, "mean_absolute_difference_in_changes_between_members_as_percent_of_their_mean_size": 5.7}, "CCSD(T) on a cluster against r²SCAN+rVV10": {"on_each_member's_sign": {"agree": 2, "disagree": 0}, "on_each_pair's_order": {"agree": 1, "disagree": 0}, "mean_difference": 0.2, "mean_absolute_difference_as_percent_of_the_mean_size": 15.9, "mean_absolute_difference_in_changes_between_members_as_percent_of_their_mean_size": 11.4}, "RPBE against r²SCAN+rVV10": {"on_each_member's_sign": {"agree": 2, "disagree": 0}, "on_each_pair's_order": {"agree": 1, "disagree": 0}, "mean_difference": 0.535, "mean_absolute_difference_as_percent_of_the_mean_size": 42.5, "mean_absolute_difference_in_changes_between_members_as_percent_of_their_mean_size": 51.1}, "ωB97M-V on a cluster against r²SCAN+rVV10": {"on_each_member's_sign": {"agree": 2, "disagree": 0}, "on_each_pair's_order": {"agree": 1, "disagree": 0}, "mean_difference": 0.135, "mean_absolute_difference_as_percent_of_the_mean_size": 10.7, "mean_absolute_difference_in_changes_between_members_as_percent_of_their_mean_size": 8.0}}}, {"quantity": "the reaction energy, in eV", "methods_and_checks": ["Plane-wave PAW DFT on slabs in VASP 6.6.1, with no zero-point terms. A learned potential proposed the structures, r²SCAN+rVV10 converged them, and any other method is a single point on those. Where 17 saddles from the same search were set against experiments, mostly for small molecules on silicon and metals, r²SCAN+rVV10's energy from the gas was off by 0.38 eV on average (70% of their mean size), and too low in 16. Against seven measured activation energies of eliminations from silanes, halodisilanes and germanes in the gas, r²SCAN+rVV10 with zero-point terms was off by 0.18 eV on average (8%), and missed our mark on the changes between like reactions (0.28 eV off, or about 100% of their mean size). On those molecules ωB97M-V (7%) and CCSD(T) (5%) met our marks. The highest step of one atom's removal didn't predict the measured activation energies of eight whole etches of Si and SiO₂, and missed our mark. Three of those, all by halogens or their atoms, had a stage for which no path to a stable product was found, and the other five were off by 0.8 eV on average (about 80%). These checks, and any counts of repeated searches, are from calculations in our DFT code, another code. The quickest 26 of 28 steps that were searched afresh in both codes had the same sort of outcome, though in one a search found only a part of the path. Their r²SCAN+rVV10 barriers and other energies differed by a mean 0.018 eV (under 2%), and by at most 0.05 eV but for two reaction energies (0.13 and 0.28 eV), whose searches probably found different products. The other 2 weren't compared. RPBE has no dispersion term, so can put a state that dispersion binds, as it does a large adsorbed molecule, far too high. The methods' agreement is therefore also counted without it. A value “on a cluster” is a hybrid's on the slab, corrected to the named method on a cluster that is cut from it, and so isn't independent of that hybrid's. A relay comes back unchanged, so it can't change this energy. Any differences here only show which forms of the surface and the product each case's search found."], "members": [{"member": "HF", "r²SCAN+rVV10": -0.27, "CCSD(T) on a cluster": -0.2, "HSE06-D3(BJ)": -0.23, "rev-vdW-DF2": -0.28, "RPBE": -0.35, "ωB97M-V on a cluster": -0.26}, {"member": "none", "r²SCAN+rVV10": -0.27, "CCSD(T) on a cluster": -0.19, "HSE06-D3(BJ)": -0.22, "rev-vdW-DF2": -0.28, "RPBE": -0.35, "ωB97M-V on a cluster": -0.25}], "agreement": {"margin": 0.03, "all methods but CCSD(T) on a cluster and RPBE and ωB97M-V on a cluster": {"on_each_member's_sign": {"agree": 2, "disagree": 0}, "on_each_pair's_order": {"agree": 0, "disagree": 0, "too_close_to_tell": 1}}, "all methods": {"on_each_member's_sign": {"agree": 2, "disagree": 0}, "on_each_pair's_order": {"agree": 0, "disagree": 0, "too_close_to_tell": 1}}, "HSE06-D3(BJ) against r²SCAN+rVV10": {"on_each_member's_sign": {"agree": 2, "disagree": 0}, "on_each_pair's_order": {"agree": 0, "disagree": 0, "too_close_to_tell": 1}, "mean_difference": 0.045, "mean_absolute_difference_as_percent_of_the_mean_size": 16.7, "mean_absolute_difference_in_changes_between_members_as_percent_of_their_mean_size": null}, "rev-vdW-DF2 against r²SCAN+rVV10": {"on_each_member's_sign": {"agree": 2, "disagree": 0}, "on_each_pair's_order": {"agree": 0, "disagree": 0, "too_close_to_tell": 1}, "mean_difference": -0.01, "mean_absolute_difference_as_percent_of_the_mean_size": 3.7, "mean_absolute_difference_in_changes_between_members_as_percent_of_their_mean_size": null}, "CCSD(T) on a cluster against r²SCAN+rVV10": {"on_each_member's_sign": {"agree": 2, "disagree": 0}, "on_each_pair's_order": {"agree": 0, "disagree": 0, "too_close_to_tell": 1}, "mean_difference": 0.075, "mean_absolute_difference_as_percent_of_the_mean_size": 27.8, "mean_absolute_difference_in_changes_between_members_as_percent_of_their_mean_size": null}, "RPBE against r²SCAN+rVV10": {"on_each_member's_sign": {"agree": 2, "disagree": 0}, "on_each_pair's_order": {"agree": 0, "disagree": 0, "too_close_to_tell": 1}, "mean_difference": -0.08, "mean_absolute_difference_as_percent_of_the_mean_size": 29.6, "mean_absolute_difference_in_changes_between_members_as_percent_of_their_mean_size": null}, "ωB97M-V on a cluster against r²SCAN+rVV10": {"on_each_member's_sign": {"agree": 2, "disagree": 0}, "on_each_pair's_order": {"agree": 0, "disagree": 0, "too_close_to_tell": 1}, "mean_difference": 0.015, "mean_absolute_difference_as_percent_of_the_mean_size": 5.6, "mean_absolute_difference_in_changes_between_members_as_percent_of_their_mean_size": null}}}]}